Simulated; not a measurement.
{"formula": "LaYSi", "space_group": "P4/nmm", "property": "electric field gradients and quadrupole couplings", "method": {"name": "r²SCAN", "program": "dft", "known_error": "In our tests on 74 crystals, none a known magnet or with a U, 83 quadrupole couplings lay typically 10% from the measured ones, but small ones can be far off, and in four salts with nearly degenerate d orbitals Fe's Mössbauer splittings were mostly 1.6 to 3 times too large."}, "notes": ["The gradients are for atoms at rest. Vzz is the tensor's principal value of largest size. A coupling is the size of eQVzz/h, for the isotope's tabulated quadrupole moment Q (Stone, IAEA, INDC(NDS)-0833, 2021).", "The gradients are those of the magnetic state, whose order, uneven filling of the orbitals or slight distortion can give a site a gradient or an asymmetry that the structure's symmetry forbids. Where it makes a site's atoms differ, the largest is given. An NQR line leaves out the hyperfine field of that order, which would split it.", "The remaining notes are on the crystal's structure and ground state.", "r²SCAN can give a metal moments that are too large, or that the real one lacks, and can choose the wrong order."], "caution": "Some of these results are doubtful; see the notes after them.", "values": {"sites": {"La": {"Vzz_1e21_V_per_m2": 0.62, "asymmetry": 0.0, "Vzz_axis": "along c (towards a neighbouring Si)", "isotope": "139La", "quadrupole_coupling_size_MHz": 3.08, "highest_NQR_line_MHz": 0.66}, "Y": {"Vzz_1e21_V_per_m2": -4.64, "asymmetry": 0.0}, "Si": {"Vzz_1e21_V_per_m2": -0.22, "asymmetry": 0.0}}}, "structure": {"origin_choice": 2, "cell": {"a": 4.552, "c": 8.198}, "sites": [["La", "2c", 0.25, 0.25, 0.3647], ["Y", "2a", 0.75, 0.25, 0], ["Si", "2c", 0.25, 0.25, 0.7564]], "relaxed_in": "r²SCAN", "starting_structure": "a calculated one from the Alexandria database"}, "ground_state": {"method": "r²SCAN", "program": "dft", "energy_above_hull_meV_per_atom": 47, "magnetic_order": "ferromagnetic"}, "notes_on_the_results": {"notes": ["At Y and Si, a coarser mesh of k-points may change the gradient by up to a quarter, or by 0.04 × 10²¹ V/m² where it is small.", "The remaining notes are on the crystal's structure and ground state.", "Another structure of this formula, one built by analogy with a form of LaScSi, in space group I4/mmm, lies 12 meV per atom below the crystal."]}, "run_times": {"this_property": ["r²SCAN single point with electric field gradients, 2 runs (6 atoms, spin-polarised): 29 s (1,152 k-points) and 38 s (2,268 k-points) on 16 vCPUs (Intel Xeon)."]}}